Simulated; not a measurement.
{"formula": "Mo2CoRu", "space_group": "I4/mmm", "property": "relaxed structure and formation energy", "method": {"name": "r²SCAN", "program": "dft", "known_error": "On magnetic metals in our tests, it missed measured formation enthalpies by 0.08 eV per atom and volumes by 2% on average. Its competing phases and elements may have used any of our builds. Put on one zero, their energies agreed within 0.13 meV per atom in nine of ten, but about one magnetic run in fifty ended in another state."}, "notes": ["A learned potential took the relaxation's first steps, and DFT finished it. No distortion of lower symmetry was looked for, except any that an order of spins or orbitals brings, so the crystal may be unstable against one.", "The hull is built from a list of measured and predicted phases of these elements, in the same method. Most of those were relaxed by a learned potential and then loosely by DFT, which in a few left the potential's cell as it was.", "In our tests the cohesive energies of 22 transition metals missed by 0.4 eV per atom on average, and a compound carries its elements' errors in proportion.", "The states at the Fermi level are averaged over about 0.1 eV.", "The formation energy is relative to bcc Mo, ferromagnetic fcc Co (lower in r²SCAN than its usual form) and hcp Ru.", "Our list of phases has no other structure of this formula, so none was compared.", "r²SCAN puts the magnetic metals Cr, Fe and Co too low in energy beside many of their compounds, so one that has been made can seem unstable, most of all where that element is among its competing phases. In our tests, the formation energies of CoSb, Co₂P, Zr₂Co, HfCo₂, FeGe, FeSi and Cr₃Si lay about 0.1 to 0.2 eV per atom above measured ones, but those of Pt's alloys with Cr or Fe (CrPt₃, FePt, FePt₃ and Fe₃Pt) lay about as far below.", "r²SCAN can give a metal moments that are too large, or that the real one lacks, and can choose the wrong order."], "caution": "Some of these results are doubtful; see the notes after them.", "values": {"formation_energy_eV_per_atom": 0.123, "energy_above_hull_meV_per_atom": 140, "cohesive_energy_eV_per_atom": 5.45, "band_gap_eV": 0.0, "states_at_fermi_level_per_eV_per_atom": 0.83, "unenhanced_sommerfeld_coefficient_mJ_per_K2_per_mol_of_atoms": 1.95, "density_g_per_cm3": 10.62, "volume_Å3_per_atom": 13.76, "magnetic_order": "antiferromagnetic", "kind_of_order_is_decided_in_this_method": false, "net_moment_μB_per_formula_unit": 0.0, "dimensions_of_bonding": 3, "is_polar": false, "nearest_neighbours_Å": {"Mo–Co": 2.68, "Mo–Ru": 2.68}, "neighbours": {"Mo": "4 Co at 2.68 Å, 4 Ru at 2.68 Å and 4 Mo at 2.70 Å [cuboctahedron]", "Co": "8 Mo at 2.68 Å and 4 Ru at 2.70 Å [cuboctahedron]", "Ru": "8 Mo at 2.68 Å and 4 Co at 2.70 Å [cuboctahedron]"}, "shortest_distances_of_other_pairs_Å": {"Co–Co": 3.82, "Ru–Ru": 3.82}, "lowest_mixture_of_other_formulas": [{"formula": "Mo", "share_of_atoms": 0.417}, {"formula": "MoRu3", "space_group": "P6_3/mmc", "share_of_atoms": 0.333, "formation_energy_eV_per_atom": -0.05, "structure_is_from": "the Materials Project"}, {"formula": "Co", "share_of_atoms": 0.25}], "energy_above_that_mixture_meV_per_atom": 140}, "structure": {"cell": {"a": 3.819, "c": 7.549}, "sites": [["Mo", "4d", 0, 0.5, 0.25], ["Co", "2a", 0, 0, 0], ["Ru", "2b", 0, 0, 0.5]], "relaxed_in": "r²SCAN", "before_relaxation": {"source": "a calculated one from the Alexandria database", "space_group": "I4/mmm", "cell": {"a": 3.845, "c": 7.57}, "sites": [["Mo", "4d", 0, 0.5, 0.25], ["Co", "2a", 0, 0, 0], ["Ru", "2b", 0, 0, 0.5]]}}, "notes_on_the_results": {"notes": ["The magnetic order is undecided, since the lowest states are too close to rank with confidence."]}, "run_times": {"relaxation_and_ground_state": ["The learned potential PET-OMat, first guess at the structure, which DFT may not use (4 atoms): 8 s on 4 vCPUs (AMD EPYC).", "r²SCAN single point, 2 runs (spin-polarised): 14 s (4 atoms, 147 k-points) and 78 s (8 atoms, 432 k-points, light settings) on 4 vCPUs (Intel Xeon).", "r²SCAN relaxation (4 atoms, 800 k-points, spin-polarised, 6 steps): 26 s on 4 vCPUs (Intel Xeon).", "r²SCAN relaxation (4 atoms, 3,888 k-points, spin-polarised, 5 steps): 28 s on 16 vCPUs (Intel Xeon).", "r²SCAN single point, 7 runs (light settings): from 8 s (4 atoms, 800 k-points) to 36 s (16 atoms, 200 k-points, spin-polarised) on 4 vCPUs (Intel Xeon), summing to 1.8 min.", "r²SCAN single point, 4 runs (spin-polarised): from 9 s to 31 s (both of those: 16 atoms, 256 k-points, light settings) on 16 vCPUs, summing to 81 s.", "r²SCAN single point with band energies (8 atoms, 1,944 k-points, bands at 175 k-points, spin-polarised): 45 s on 16 vCPUs (Intel Xeon).", "Together these used 57 vCPU-minutes."]}}